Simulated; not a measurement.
{"formula": "BiSn3Te6", "space_group": "P2_1/m", "property": "electric field gradients and quadrupole couplings", "method": {"name": "r²SCAN+rVV10", "program": "dft", "known_error": "In our tests on 74 crystals, 83 quadrupole couplings of various elements lay typically 10% from the measured ones, and within 25% four times in five, though small ones can be far off."}, "notes": ["The gradients are for atoms at rest. Vzz is the tensor's principal value of largest size. A coupling is the size of eQVzz/h, for the isotope's tabulated quadrupole moment Q (Stone, IAEA, INDC(NDS)-0833, 2021, and for Bi arXiv:2503.19488). A site's number counts its element's sites in the structure's order. The gradients are calculated with harder PAW data than usual, which can change the gradients at elements other than Bi by about a tenth.", "Spin–orbit coupling is left out, which can move the gradients at and beside Bi, Sn and Te. In our tests it moved some heavy elements' by next to nothing, and Bi's in Bi₂Se₃ by over half."], "caution": "Some of these results are doubtful; see the notes after them.", "structure": {"cell": {"a": 10.53, "b": 4.24, "c": 15.308, "beta": 92.93}, "sites": [["Bi", "2e", 0.1514, 0.25, 0.425], ["Sn", "2e", 0.3773, 0.25, 0.9176], ["Sn", "2e", 0.6237, 0.25, 0.7389], ["Sn", "2e", 0.8901, 0.25, 0.2264], ["Te", "2e", 0.0796, 0.25, 0.6228], ["Te", "2e", 0.0993, 0.25, 0.9084], ["Te", "2e", 0.1834, 0.25, 0.2258], ["Te", "2e", 0.6027, 0.25, 0.2307], ["Te", "2e", 0.6438, 0.25, 0.547], ["Te", "2e", 0.6571, 0.25, 0.95]], "relaxed_in": "r²SCAN+rVV10", "starting_structure": "a calculated one from the Alexandria database"}, "values": {"sites": {"Bi": {"Vzz_1e21_V_per_m2": 1.25, "asymmetry": 0.14, "Vzz_axis": "at 62° to its shortest bond (to Te)", "isotope": "209Bi", "quadrupole_coupling_size_MHz": 12.7, "highest_NQR_line_MHz": 2.12}, "Sn1": {"Vzz_1e21_V_per_m2": -6.37, "asymmetry": 0.02}, "Sn2": {"Vzz_1e21_V_per_m2": -4.37, "asymmetry": 0.38}, "Sn3": {"Vzz_1e21_V_per_m2": 4.33, "asymmetry": 0.54}, "Te1": {"Vzz_1e21_V_per_m2": -14.5, "asymmetry": 0.85}, "Te2": {"Vzz_1e21_V_per_m2": 6.16, "asymmetry": 0.72}, "Te3": {"Vzz_1e21_V_per_m2": 12.5, "asymmetry": 0.36}, "Te4": {"Vzz_1e21_V_per_m2": -23.0, "asymmetry": 0.15}, "Te5": {"Vzz_1e21_V_per_m2": 4.02, "asymmetry": 0.42}, "Te6": {"Vzz_1e21_V_per_m2": 14.2, "asymmetry": 0.0}}}, "ground_state": {"method": "r²SCAN+rVV10", "program": "dft", "energy_above_hull_meV_per_atom": 44, "magnetic_order": "none"}, "notes_on_the_results": {"notes": ["At Bi, a coarser mesh of k-points changes the gradient by 8%.", "By Löwdin's projections, Bi's p orbital along the axis of Vzz holds 0.86 electrons, and the two across it 0.87 each on average. These counts move charge from anions to cations, so they compare only between sites with like neighbours, and to about 0.03 electron. In our tests an imbalance of under 0.2 electron followed the gradient poorly.", "At Sn1, Sn2, Sn3, Te1, Te2, Te3, Te4, Te5 and Te6, a coarser mesh of k-points may change the gradient by up to a quarter, or by 0.04 × 10²¹ V/m² where it is small.", "Where the asymmetry is near 1, Vzz's sign and axis say little."]}, "run_times": {"this_property": ["r²SCAN+rVV10 single point with electric field gradients, 2 runs (20 atoms, 800 eV cutoff): 2.9 min (140 k-points) and 4.4 min (300 k-points) on 16 vCPUs (Intel Xeon).", "r²SCAN+rVV10 single point (20 atoms, 140 k-points): 26 s on 16 vCPUs (AMD EPYC).", "Together these used 2.1 vCPU-hours."]}}